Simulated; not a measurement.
{"formula": "PtIn6Bi2", "space_group": "P-62m", "property": "relaxed structure and formation energy", "method": {"name": "r²SCAN+rVV10", "program": "our DFT code"}, "notes": ["A learned potential took the relaxation's first steps, and DFT finished it. No distortion of lower symmetry was looked for, except any that an order of spins or orbitals brings, so the crystal may be unstable against one.", "The values with spin–orbit coupling rest on a further run, with no atom moved. All the others leave it out. In our tests on six compounds, our DFT code and VASP differed by 0.01 eV per atom on average in the coupling's effect on the formation energy.", "The hull is built from a list of measured and predicted phases of these elements, in the same method. Most of those were relaxed by a learned potential and then loosely by DFT, which in a few left the potential's cell as it was.", "In our tests the cohesive energies of 22 transition metals missed by 0.4 eV per atom on average, and a compound carries its elements' errors in proportion.", "Without spin–orbit coupling, which lowers free atoms of Tl, Pb, Bi and Po, the cohesive energy is too high.", "The states at the Fermi level are averaged over about 0.1 eV.", "A label such as In1 counts that element's sites, in the structure's order.", "The formation energy is relative to fcc Pt, fcc In and rhombohedral Bi.", "Our list of phases has no other structure of this formula, so none was compared."], "caution": "Some of these results are doubtful; see the notes after them.", "values": {"formation_energy_eV_per_atom": -0.141, "energy_above_hull_meV_per_atom": 73, "cohesive_energy_eV_per_atom": 3.15, "band_gap_eV": 0.0, "states_at_fermi_level_per_eV_per_atom": 0.42, "unenhanced_sommerfeld_coefficient_mJ_per_K2_per_mol_of_atoms": 0.99, "density_g_per_cm3": 9.21, "volume_Å3_per_atom": 26.08, "magnetic_order": "none", "formation_energy_with_spin_orbit_eV_per_atom": -0.125, "band_gap_with_spin_orbit_eV": 0.0, "states_at_fermi_level_with_spin_orbit_per_eV_per_atom": 0.38, "dimensions_of_bonding": 3, "is_polar": false, "nearest_neighbours_Å": {"Pt–In": 2.84, "In–Bi": 3.12}, "neighbours": {"Pt": "9 In (6 at 2.84 and 3 at 2.88 Å) [tricapped trigonal prism]", "In1": "1 Pt at 2.88 Å, 4 In at 3.31 Å and 4 Bi at 3.33 Å", "In2": "2 Pt at 2.84 Å (98° apart), 2 Bi at 3.12 Å and 6 In (2 at 3.23 and 4 at 3.31 Å)", "Bi": "9 In (3 at 3.12 and 6 at 3.33 Å)"}, "lowest_mixture_of_other_formulas": [{"formula": "PtIn4", "space_group": "R-3m", "share_of_atoms": 0.556, "formation_energy_eV_per_atom": -0.352, "structure_is_from": "our own calculations"}, {"formula": "InBi", "space_group": "F-43m", "share_of_atoms": 0.444, "formation_energy_eV_per_atom": -0.04, "structure_is_from": "the Materials Project"}], "energy_above_that_mixture_meV_per_atom": 73}, "structure": {"cell": {"a": 7.959, "c": 4.278}, "sites": [["Pt", "1a", 0, 0, 0], ["In", "3f", 0.3621, 0, 0], ["In", "3g", 0.766, 0, 0.5], ["Bi", "2d", "1/3", "2/3", 0.5]], "relaxed_in": "r²SCAN+rVV10", "before_relaxation": {"source": "a calculated one from the Alexandria database", "space_group": "P-62m", "cell": {"a": 8.112, "c": 4.301}, "sites": [["Pt", "1a", 0, 0, 0], ["In", "3f", 0.3633, 0, 0], ["In", "3g", 0.7645, 0, 0.5], ["Bi", "2d", "1/3", "2/3", 0.5]]}}, "notes_on_the_results": {"notes": ["In a separate calculation of its elastic constants at 0 K, a strain lowered the structure's energy, so it came out mechanically unstable. These values are for it undistorted.", "The InBi in the mixture lies 13 meV per atom below a measured form, which is in space group P4/nmm (COD 9008957).", "No moments survive from a start with parallel spins."], "on_the_method": {"known_error": "On compounds with a large volume per atom in our tests, it missed measured formation enthalpies by 0.06 eV per atom and volumes by 1.7% on average. Its competing phases and elements may have used any of our builds. Put on one zero, their energies agreed within 0.13 meV per atom in nine of ten, but about one magnetic run in fifty ended in another state."}}, "run_times": {"relaxation_and_ground_state": ["The learned potential PET-MAD, first guess at the structure, which DFT may not use (9 atoms): 17 s on 4 vCPUs (AMD EPYC).", "Our DFT code, r²SCAN+rVV10 single point, 4 runs (9 atoms): from 12 s (200 k-points, light settings) to 26 s (588 k-points) on 4 vCPUs (AMD EPYC), summing to 71 s.", "Our DFT code, r²SCAN+rVV10 relaxation (9 atoms, 225 k-points, 4 steps): 10 s on 16 vCPUs (AMD EPYC).", "Our DFT code, r²SCAN+rVV10 single point with band energies (9 atoms, 225 k-points, bands at 116 k-points): 14 s on 16 vCPUs (AMD EPYC).", "Our DFT code, r²SCAN+rVV10 single point with density of states (9 atoms, 112 k-points, 896-point k-mesh for the density of states): 11 s on 16 vCPUs (AMD EPYC).", "Our DFT code, r²SCAN+rVV10+SOC single point with density of states (9 atoms, 112 k-points, 896-point k-mesh for the density of states): 22 s on 16 vCPUs (AMD EPYC).", "Together these used 21 vCPU-minutes."]}}